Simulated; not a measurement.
{"formula": "CeY2In3Te6", "space_group": "C2/m", "property": "orbital make-up of the electronic states", "method": {"name": "r²SCAN+rVV10, with Löwdin's projections of the states", "program": "our DFT code", "known_error": "In our tests on 61 crystals, our DFT code and VASP agreed within 0.05 eV on a centre and 1 point on a share nine times in ten, but another choice of orbitals often changes a share by 10 to 60% of itself, and typically moves a centre by 0.1 eV, or by 0.3 for an early metal's d and 0.7 for a metal's p."}, "notes": ["Our DFT code projects the states on free atoms' orbitals, made orthogonal by Löwdin's method, and our own script averages over energy, so counts and shares are approximate.", "A shell's centre is the mean energy of the middle 80% of its filled states, over all its element's atoms, and its marks are the means around their 10% and 90% points. Its count includes its share of the bonds, so a formally empty shell has one too.", "The shares of the highest filled and the lowest empty state are means over any states that are degenerate with them. Those within 0.3 eV can differ, since a flatter band nearby can outweigh that state.", "The rest of the states lies in shells that aren't named, such as most elements' outer s, or in no orbital, as between the atoms. Most metals' empty p shells aren't projected on, so their neighbours' counts and shares take in part of that weight.", "The d shells of Ce and Y are wide enough to take in part of the neighbours' states, so their weight in the filled states can be too high.", "These states are calculated without spin–orbit coupling, which would split Ce 4f, In 5p and Te 5p, and could mix or swap the make-up of the band edges.", "The remaining notes are on the crystal's structure and ground state.", "r²SCAN leaves the 4f electron of trivalent Ce at the Fermi level, which can make an insulator a metal. A partly filled 4f shell has several states in r²SCAN, and a calculation can end in one that is up to 0.1 eV per atom above the lowest.", "The ground state leaves out spin–orbit coupling, which may narrow or close its gap.", "Beside the open 4f shell of trivalent Ce, Eu or Yb, the gap in r²SCAN+rVV10 usually opens at the 4f levels, and was 4 to 8 times too narrow in our tests on five oxides.", "r²SCAN+rVV10 can choose the wrong magnetic order, or give one to a crystal that really has none."], "caution": "The crystal's structure or ground state is in some doubt; see the notes after the results.", "values": {"filled_shells": {"Ce 5d": {"electrons_per_atom": 1.8, "centre_eV": null, "lower_mark_eV": null, "upper_mark_eV": -1.8}, "Ce 4f": {"electrons_per_atom": 1.2, "centre_eV": -0.93, "lower_mark_eV": -2.3, "upper_mark_eV": -0.8}, "Y 4d": {"electrons_per_atom": 1.8, "centre_eV": null, "lower_mark_eV": null, "upper_mark_eV": -1.8}, "In 5s": {"electrons_per_atom": 1.9, "centre_eV": -4.25, "lower_mark_eV": -6.2, "upper_mark_eV": -1.5}, "In 5p": {"electrons_per_atom": 1.1, "centre_eV": null, "lower_mark_eV": null, "upper_mark_eV": -2.8}, "Te 5s": {"electrons_per_atom": 1.7, "centre_eV": -11.79, "lower_mark_eV": -12.2, "upper_mark_eV": -10.6}, "Te 5p": {"electrons_per_atom": 4.5, "centre_eV": -3.34, "lower_mark_eV": -5.2, "upper_mark_eV": -2.0}}, "shares_within_0.3_eV_of_the_valence_band_top_percent": {"Te 5p": 51, "In 5s": 31, "Ce 4f": 10, "Te 5s": 3, "Y 4d": 2, "In 5p": 2, "Ce 5d": 1, "the rest": 1}, "shares_within_0.3_eV_of_the_conduction_band_bottom_percent": {"Ce 4f": 71, "Y 4d": 14, "Ce 5d": 6, "Te 5p": 4, "In 5p": 2, "the rest": 3}, "shares_of_the_highest_filled_state_percent": {"Te 5p": 55, "In 5s": 32, "Ce 4f": 10, "Te 5s": 2, "the rest": 1}, "shares_of_the_lowest_empty_state_percent": {"Ce 4f": 54, "Y 4d": 22, "Ce 5d": 10, "In 5p": 4, "Te 5p": 3, "the rest": 7}, "other_spins_edge_below_the_valence_band_top_eV": 0.2, "other_spins_edge_above_the_conduction_band_bottom_eV": 0.09, "top_and_bottom_have_opposite_spins": true}, "structure": {"cell": {"a": 7.684, "b": 13.299, "c": 8.408, "beta": 107.71}, "sites": [["Ce", "2a", 0, 0, 0], ["Y", "4g", 0, 0.333, 0], ["In", "2d", 0, 0.5, 0.5], ["In", "4h", 0, 0.1646, 0.5], ["Te", "4i", 0.2687, 0, 0.7782], ["Te", "8j", 0.2463, 0.1712, 0.225]], "relaxed_in": "r²SCAN+rVV10", "starting_structure": "a calculated one from the Alexandria database"}, "ground_state": {"method": "r²SCAN+rVV10", "program": "our DFT code", "energy_above_hull_meV_per_atom": 33, "magnetic_order": "ferromagnetic", "kind_of_order_is_decided_in_this_method": false}, "notes_on_the_results": {"notes": ["Part of Ce 5d lies far down, among the s bands, which pull its lower mark down to −10.2 eV, and can pull its centre too, which comes out at −3.84 eV, so neither is given as a value.", "Part of Y 4d lies far down, among the s bands, which pull its lower mark down to −9.9 eV, and can pull its centre too, which comes out at −3.67 eV, so neither is given as a value.", "Part of In 5p lies far down, among the s bands, which pull its lower mark down to −11.8 eV, and can pull its centre too, which comes out at −5.15 eV, so neither is given as a value.", "Energies are from the valence-band top, and states are counted down to −12 eV, or −17 for Ce 5d, Y 4d, In 5s, In 5p, Te 5s and Te 5p. A shell may have gaps between its marks, so its centre is a mean and needn't be a level. Weight in a distant band can pull a mark far out, and the centre too.", "The remaining notes are on the crystal's structure and ground state.", "The magnetic order is undecided, since the runs disagree on how the lowest states rank.", "The magnetic order is in doubt, since the runs that ranked the orders may have filled the orbitals differently."]}, "run_times": {"this_property": ["Our DFT code, r²SCAN+rVV10 single point with density of states, 2 runs (12 atoms, 567-point k-mesh for the density of states, spin-polarised): 4.0 min (100 k-points) and 5.8 min (245 k-points) on 16 vCPUs (Intel Xeon)."]}}